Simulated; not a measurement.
{"subject": "A step of wet etching: the Si–O bond of SiH₂(OH)–OSiH₃, attacked in water by H₃O⁺ (hydrolysis), with 3 further water molecules", "context": "The cluster is a free molecule that stands for one site of hydrogen silsesquioxane, with no lattice to hold it. The etchant is met in acid baths. Clusters and etchants are crossed systematically, so this needn't be a workable etch, and one step's rate isn't a film's etch rate.", "cluster_smiles": "O[SiH2:1][O:2][SiH3]", "etchant_smiles": "[OH3+:3]", "numbered_atoms": "1 is the centre, 2 leaves it, and 3 or an atom like it attacks. Protons on N, O, S and halogens are free to move, so the names are of the starting forms.", "total_charge": 1, "method": {"search": "A learned potential (OrbMol-v2), with a correction for the solvent that we fitted to DFT, searched at random for the complexes, intermediates and saddles, with protons passing directly or by way of the other molecules. It kept only paths on which the named etchant breaks the named bond, though a water may bind the centre too, and which leave the cluster's other bonds whole. So an attack by another of the molecules, on another bond or on a capping group may be faster. Most of that search ran on a quicker network that we taught to copy the potential, which then refined the lowest. All structures are closed shells, so no path by way of radicals, or of the solid's own electrons and holes, was searched.", "structures_and_vibrations": "B3LYP-D4 in PySCF, in a C-PCM continuum of water with SMD's radii (but at least 2 Å for metals), then converged the lowest candidates, followed each saddle downhill to both its ends by relaxations in short steps, and gave the vibrations, by differences of its forces. Its basis is def2-SVP on H to F, and def2-TZVP on heavier atoms without the main groups' f functions, with diffuse functions on N, chalcogens and halogens. Every structure, vibration and energy here is from DFT or beyond. ", "energies": "Final energies are single points by PySCF, in the def2-TZVPD basis with density fitting, in SMD's continuum of water at 25 °C, with SMD18's radii for Br and I and at least 2 Å for each metal. Elements past Kr have def2's scalar-relativistic core potentials, and there is no other relativity, no spin–orbit coupling and no counterpoise correction. The second continuum is C-PCM, with 1.2 times the van der Waals radii (1.32 Å for H, and at least 2.4 Å for metals) and no surface tensions. The values in a vacuum are on the same structures. There most ions with two or more negative charges don't bind their last electrons, which only the basis holds in. CCSD(T) is a composite estimate of its basis limit in a vacuum, with ωB97M-V's solvation energy added: Hartree–Fock in quadruple zeta, MP2's correlation extrapolated from triple and quadruple zeta (both by PySCF), and Psi4's DLPNO-CCSD(T) less its local MP2 in triple zeta, with its normal cut-offs, but for a tight one on pairs and looser ones on triples. The bases are jun-cc-pV(n+d)Z for H, B to F and Al to Cl, cc-pwCVnZ for the d block, and aug-cc-pwCVnZ less its highest diffuse shell for the heavier p block, with core potentials from Cu on. The d block's outer cores and the heavier p block's d shells are correlated, and other cores are frozen. On 14 small reactions of ours, the local approximation was 0.014 eV (0.6% of their mean size) from canonical CCSD(T) on average, and at most 0.04 eV (3%), and bound every complex a little too weakly.", "charges_and_bond_orders": "Charges, Wiberg's bond orders (both in intrinsic atomic orbitals) and frontier levels are ωB97M-V's in SMD. Atoms are numbered by their lines in that point's own structure, and angles are in degrees.", "free_energies": "A free energy adds to each method's energy the zero-point and thermal terms of a rigid rotor and harmonic oscillator, with Grimme's free-rotor entropy for soft modes, at 1 mol/L. Each state is the lowest arrangement that was found for it, with no symmetry number or entropy of conformers, so values are for one bond. Changes of conformer and of hydrogen bonds, the moves of protons away from an intermediate's centre or within the reactants' and products' complexes, and a metal's uptake of water are all taken to be fast.", "barriers_and_rates": "The barrier is the largest rise in free energy along the path, from the separate reactants, their complex, or any intermediate that is reached before that rise's top. B3LYP-D4, with estimated thermal terms, judges which minima off the path are so reached. But where such a minimum seemed deep enough to raise the barrier, and its way in lay within about 30 kJ/mol of that top, ωB97M-V at 25 °C settles it for all methods. Every method's barrier is along the path that is lowest by ωB97M-V, which needn't be its own lowest. Rates are Eyring's, with no tunnelling or recrossing. The continuum is that of pure water at 25 °C at every temperature, which is a rough stand-in for a hot or concentrated bath, and its own entropy is counted in the energy. Bringing molecules together costs a gas's entropy here, so a barrier from the separate reactants probably grows too fast with temperature, by roughly 15 kJ/mol in 100 K, and these rates give no reliable activation energy."}, "known_errors": "These calculations missed their check against measurements, in every method. On 31 measured rates of molecules in water, ωB97M-V's barriers are 13 kJ/mol (17%) off on average, which is over a hundredfold in rate. It orders 49 of 53 clearly different pairs of molecules' rates rightly, but its differences are about as far off as the measured ones are large. Against 19 etch rates of Si, Ge and their compounds, each taken as one site's barrier, it's 27 kJ/mol (30%) off, and orders only 16 of 21 clear pairs rightly, so it doesn't predict selectivities. Its 22 activation energies are 30 kJ/mol (51%) too low on average. No molecule tested an oxidation, fluoride's attack on Si, or any bond of Si or Ge but Si–O, and nothing tested HfO₂, ZrO₂, a low-k film or any III–V compound but AlN. For Si–O bonds, ωB97M-V's barriers are 13 kJ/mol (19%) too high on average for four methylsiloxanes with H₃O⁺ and OH⁻, but 30 (30%) too low against six etch rates of silica. H₃O⁺ has to stay beside the bond, and one of its own few waters attacks, so its barrier is probably higher than in a bath. Water's own path also runs in such a bath, so a barrier above water's doesn't mean that this etchant slows the step. In our own tests, three new searches in place of the one, with an earlier and less thorough way of following them up, moved 102 barriers by 4 kJ/mol (6%) on average, 13 of them by over 10, and by at most 26. Converging and vibrating the structures again in a triple-zeta basis on every atom moved 21 smaller cases' barriers by 1.2 kJ/mol (1.4%) on average, and by at most 4. The forces leave out the grid's response. Adding it, on a finer grid, moved 34 structures' free energies by 0.3 kJ/mol on average (0.4% of a typical barrier), and by at most 3.", "separate_reactants": {"about": "The zero of every level is the cluster alone at 1 mol/L, and the etchant together with its waters at 1 mol/L, each in the continuum.", "cluster": {"centre": "Si2", "centre's_charge": 1.41, "centre's_neighbours": [{"atoms": "Si2–O3", "group": "O(Si), which leaves", "length_ang": 1.636, "bond_order": 0.73, "charge": -1.02, "hydrogen_bonds_accepted": 0}, {"atoms": "Si2–O1", "group": "OH", "length_ang": 1.65, "bond_order": 0.77, "charge": -0.91, "hydrogen_bonds_accepted": 0, "angle_from_the_leaving_atom": 112}, {"atoms": "Si2–H6", "group": "H", "length_ang": 1.478, "bond_order": 0.87, "charge": -0.2, "angle_from_the_leaving_atom": 107}, {"atoms": "Si2–H7", "group": "H", "length_ang": 1.476, "bond_order": 0.88, "charge": -0.2, "angle_from_the_leaving_atom": 110}], "highest_filled_eV": -10.91, "lowest_empty_eV": 0.917, "imaginary_modes_counted_as_real_per_cm": ["26i"]}, "etchant_with_its_waters": {"molecules": "H₃O⁺ + 3 H₂O", "highest_filled_eV": -12.24, "imaginary_modes_counted_as_real_per_cm": ["30i"]}}, "mechanism": "associative: the centre takes a new group, and the bond breaks afterwards", "lowest_path_found": [{"point": "the reactants' complex", "molecules": "Si₂H₆O₂ + H₃O⁺ + 3 H₂O", "energy_without_thermal_terms_by_ωB97M-V_kJ_per_mol": -30.4, "centre": "Si2", "centre's_charge": 1.39, "centre's_neighbours": [{"atoms": "Si2–O3", "group": "O(Si), which leaves", "length_ang": 1.635, "bond_order": 0.73, "charge": -1.02, "hydrogen_bonds_accepted": 0}, {"atoms": "Si2–O1", "group": "OH", "length_ang": 1.658, "bond_order": 0.74, "charge": -0.88, "hydrogen_bonds_accepted": 1, "angle_from_the_leaving_atom": 110}, {"atoms": "Si2–H10", "group": "H", "length_ang": 1.478, "bond_order": 0.88, "charge": -0.2, "angle_from_the_leaving_atom": 109}, {"atoms": "Si2–H11", "group": "H", "length_ang": 1.473, "bond_order": 0.89, "charge": -0.18, "angle_from_the_leaving_atom": 109}]}, {"point": "saddle 1", "what": "Between the two ends of its descents, Si2–O6 forms and H20 moves from O7 to O3.", "unstable_mode_per_cm": "305i", "that_mode_mostly_changes": ["O7–H20", "O3–H20"], "free_energy_at_25_C_kJ_per_mol": {"ωB97M-V": 78.8, "PBE0-D3(BJ)": 77.6, "r²SCAN-D4": 74.5, "LC-ωPBE-D3(BJ)": 79.2, "CCSD(T)": 84.0, "ωB97M-V in C-PCM": 77.6}, "energy_without_thermal_terms_by_ωB97M-V_kJ_per_mol": 14.0, "note": "By ωB97M-V, with the thermal terms, it lies under a neighbouring minimum, and so is no barrier from that side.", "centre": "Si2", "centre's_charge": 1.33, "centre's_neighbours": [{"atoms": "Si2–O3", "group": "OH(Si), which leaves", "length_ang": 1.834, "bond_order": 0.46, "charge": -0.89, "hydrogen_bonds_accepted": 0}, {"atoms": "Si2–O1", "group": "OH", "length_ang": 1.663, "bond_order": 0.74, "charge": -0.91, "hydrogen_bonds_accepted": 0, "angle_from_the_leaving_atom": 91}, {"atoms": "Si2–O6", "group": "OH₂", "length_ang": 1.985, "bond_order": 0.37, "charge": -0.7, "hydrogen_bonds_accepted": 0, "angle_from_the_leaving_atom": 175}, {"atoms": "Si2–H10", "group": "H", "length_ang": 1.469, "bond_order": 0.86, "charge": -0.2, "angle_from_the_leaving_atom": 91}, {"atoms": "Si2–H11", "group": "H", "length_ang": 1.473, "bond_order": 0.86, "charge": -0.19, "angle_from_the_leaving_atom": 94}], "other_changing_bonds": [{"atoms": "O3–H20", "length_ang": 1.147, "bond_order": 0.47}, {"atoms": "O7–H20", "length_ang": 1.281, "bond_order": 0.35}]}, {"point": "intermediate 1", "what": "an adduct", "molecules": "Si₂H₉O₃⁺ + 3 H₂O", "free_energy_at_25_C_kJ_per_mol": {"ωB97M-V": 79.4, "PBE0-D3(BJ)": 77.5, "r²SCAN-D4": 77.8, "LC-ωPBE-D3(BJ)": 79.0, "CCSD(T)": 83.2, "ωB97M-V in C-PCM": 77.0}, "energy_without_thermal_terms_by_ωB97M-V_kJ_per_mol": 13.7, "centre": "Si2", "centre's_charge": 1.35, "centre's_neighbours": [{"atoms": "Si2–O3", "group": "OH(Si), which leaves", "length_ang": 1.936, "bond_order": 0.39, "charge": -0.85, "hydrogen_bonds_accepted": 0}, {"atoms": "Si2–O1", "group": "OH", "length_ang": 1.669, "bond_order": 0.72, "charge": -0.88, "hydrogen_bonds_accepted": 1, "angle_from_the_leaving_atom": 92}, {"atoms": "Si2–O7", "group": "OH₂", "length_ang": 1.865, "bond_order": 0.45, "charge": -0.7, "hydrogen_bonds_accepted": 0, "angle_from_the_leaving_atom": 176}, {"atoms": "Si2–H10", "group": "H", "length_ang": 1.468, "bond_order": 0.88, "charge": -0.19, "angle_from_the_leaving_atom": 89}, {"atoms": "Si2–H11", "group": "H", "length_ang": 1.472, "bond_order": 0.86, "charge": -0.2, "angle_from_the_leaving_atom": 88}]}, {"point": "saddle 2", "what": "Between the two ends of its descents, Si2–O3 breaks and H21 moves from O7 to O5.", "unstable_mode_per_cm": "548i", "that_mode_mostly_changes": ["O7–H21", "O5–H21"], "free_energy_at_25_C_kJ_per_mol": {"ωB97M-V": 76.8, "PBE0-D3(BJ)": 72.4, "r²SCAN-D4": 70.8, "LC-ωPBE-D3(BJ)": 75.4, "CCSD(T)": 82.9, "ωB97M-V in C-PCM": 75.6}, "energy_without_thermal_terms_by_ωB97M-V_kJ_per_mol": 18.3, "note": "By ωB97M-V, with the thermal terms, it lies under a neighbouring minimum, and so is no barrier from that side.", "centre": "Si2", "centre's_charge": 1.36, "centre's_neighbours": [{"atoms": "Si2–O3", "group": "OH(Si), which leaves", "length_ang": 2.072, "bond_order": 0.31, "charge": -0.85, "hydrogen_bonds_accepted": 0}, {"atoms": "Si2–O1", "group": "OH", "length_ang": 1.671, "bond_order": 0.71, "charge": -0.88, "hydrogen_bonds_accepted": 1, "angle_from_the_leaving_atom": 88}, {"atoms": "Si2–O7", "group": "OH", "length_ang": 1.781, "bond_order": 0.54, "charge": -0.77, "hydrogen_bonds_accepted": 1, "angle_from_the_leaving_atom": 176}, {"atoms": "Si2–H10", "group": "H", "length_ang": 1.47, "bond_order": 0.88, "charge": -0.2, "angle_from_the_leaving_atom": 84}, {"atoms": "Si2–H11", "group": "H", "length_ang": 1.472, "bond_order": 0.85, "charge": -0.21, "angle_from_the_leaving_atom": 84}], "other_changing_bonds": [{"atoms": "O5–H21", "length_ang": 1.203, "bond_order": 0.42}, {"atoms": "O7–H21", "length_ang": 1.213, "bond_order": 0.41}]}, {"point": "the products' complex", "molecules": "SiH₄O₂ + SiH₄O + H₃O⁺ + 2 H₂O", "energy_without_thermal_terms_by_ωB97M-V_kJ_per_mol": -17.9, "centre": "Si2", "centre's_charge": 1.39, "centre's_neighbours": [{"atoms": "Si2–O3", "group": "OH(Si), which leaves", "length_ang": 3.779, "bond_order": 0, "charge": -0.88, "hydrogen_bonds_accepted": 1}, {"atoms": "Si2–O1", "group": "OH", "length_ang": 1.662, "bond_order": 0.73, "charge": -0.88, "hydrogen_bonds_accepted": 1}, {"atoms": "Si2–O8", "group": "OH", "length_ang": 1.652, "bond_order": 0.75, "charge": -0.89, "hydrogen_bonds_accepted": 1}, {"atoms": "Si2–H10", "group": "H", "length_ang": 1.475, "bond_order": 0.89, "charge": -0.19}, {"atoms": "Si2–H11", "group": "H", "length_ang": 1.475, "bond_order": 0.89, "charge": -0.19}]}], "barrier": {"range_over_the_methods_kJ_per_mol": 6.4, "that_range_as_percent_of_ωB97M-V's_barrier": 8, "by_ωB97M-V_it_runs": "from the separate reactants to intermediate 1", "its_parts_by_ωB97M-V_kJ_per_mol": {"energy_in_a_vacuum": -20.1, "the_continuum": 33.8, "zero_point_energy": 11.8, "thermal_enthalpy": -2.5, "minus_T_times_entropy": 56.4}, "the_same_rise_by_the_structures'_B3LYP-D4_kJ_per_mol": 86.0}, "rates": [{"celsius": 25, "barrier_by_ωB97M-V_kJ_per_mol": 79.4, "log10_of_the_rate_per_second_with_1_mol_per_L_of_etchant": {"ωB97M-V": -1.1, "PBE0-D3(BJ)": -0.8, "r²SCAN-D4": -0.8, "LC-ωPBE-D3(BJ)": -1.1, "CCSD(T)": -1.9, "ωB97M-V in C-PCM": -0.8}, "log10_of_the_dilute_rate_constant_from_the_separate_reactants_by_ωB97M-V_L_per_mol_s": -1.1}, {"celsius": 80, "barrier_by_ωB97M-V_kJ_per_mol": 89.8, "log10_of_the_rate_per_second_with_1_mol_per_L_of_etchant": {"ωB97M-V": -0.4, "PBE0-D3(BJ)": -0.2, "r²SCAN-D4": -0.1, "LC-ωPBE-D3(BJ)": -0.5, "CCSD(T)": -1.2, "ωB97M-V in C-PCM": -0.2}}, {"celsius": 160, "barrier_by_ωB97M-V_kJ_per_mol": 105.5, "log10_of_the_rate_per_second_with_1_mol_per_L_of_etchant": {"ωB97M-V": 0.2, "PBE0-D3(BJ)": 0.4, "r²SCAN-D4": 0.6, "LC-ωPBE-D3(BJ)": 0.2, "CCSD(T)": -0.4, "ωB97M-V in C-PCM": 0.4}}], "net_reaction": {"about": "That bond's reaction with the neutral reagent, between separate molecules in the continuum with no explicit water, each at 1 mol/L but for water, which is pure. Against eight measured equilibria, ωB97M-V's net reactions are 28 kJ/mol (109%) too favourable for the four in which HF replaces a borate's OH, and 6 (47%) off on average for the rest.", "smiles": "O + O[SiH2]O[SiH3] >> O[SiH2]O + O[SiH3]", "free_energy_at_25_C_kJ_per_mol": {"ωB97M-V": 5.0, "PBE0-D3(BJ)": 5.5, "r²SCAN-D4": 4.5, "LC-ωPBE-D3(BJ)": 6.6, "CCSD(T)": 7.5, "ωB97M-V in C-PCM": 5.8}, "energy_without_thermal_terms_by_ωB97M-V_kJ_per_mol": 17.2}, "other_saddles_or_held_points": {"about": "These are the structures' own B3LYP-D4 energies, with no thermal terms, above the reactants' complex. None is on the paths above.", "list": [{"between": ["the reactants' complex", "an adduct"], "is_a_saddle": true, "energy_kJ_per_mol": 54.2, "changing_bonds_ang": ["Si–O 2.31", "O–H 1.40", "O–H 1.08"]}, {"between": ["intermediate 1", "an adduct"], "is_a_saddle": true, "energy_kJ_per_mol": 57.5, "changing_bonds_ang": ["O–H 1.18", "O–H 1.25"]}, {"between": ["the reactants' complex", "the products' complex"], "is_a_saddle": true, "energy_kJ_per_mol": 96.8, "changing_bonds_ang": ["Si–O 1.91", "O–H 1.16", "O–H 1.26", "O–H 1.52", "O–H 1.61", "O–H 1.03"]}]}, "starts_in_the_search": 9166, "series": ["Si–OSiH₃, with OH or H on the centre, in which what changes is the number of H groups on the centre", "SiH₂(OH)–OSiH₃ with each etchant"], "structures_ang": {"the separate cluster": ["O -1.043 -1.173 1.556", "Si -1.150 -0.812 -0.051", "O 0.194 -0.055 -0.597", "Si 1.267 1.188 -0.461", "H -0.417 -1.856 1.844", "H -1.301 -2.042 -0.856", "H -2.314 0.089 -0.155", "H 2.068 1.238 -1.705", "H 2.157 0.955 0.702", "H 0.539 2.468 -0.278"], "the reactants' complex": ["O 0.779 0.948 1.379", "Si 1.847 1.555 0.266", "O 1.436 1.067 -1.240", "Si 0.243 0.663 -2.304", "O 1.526 -2.732 -0.473", "O 0.089 -1.585 1.324", "O -2.231 -0.996 0.475", "O -1.800 1.672 1.070", "H -0.155 1.295 1.347", "H 1.827 3.032 0.315", "H 3.164 0.989 0.606", "H 0.657 1.110 -3.654", "H 0.055 -0.806 -2.300", "H -1.026 1.327 -1.919", "H 1.127 -2.656 -1.355", "H 0.636 -2.062 0.600", "H 1.639 -3.685 -0.326", "H -0.877 -1.441 0.976", "H 0.459 -0.649 1.413", "H -2.965 -1.373 0.985", "H -2.231 -0.030 0.677", "H -1.930 2.279 0.322", "H -2.269 2.080 1.816"], "saddle 1": ["O 1.317 -0.530 -0.593", "Si 0.199 0.631 -1.000", "O -1.078 -0.656 -1.278", "Si -1.549 -1.407 -2.712", "O 0.125 -0.424 2.569", "O 1.468 2.097 -0.578", "O -1.750 -1.465 0.908", "O 1.590 1.955 2.025", "H 2.193 -0.227 -0.315", "H -0.621 1.259 0.044", "H 0.177 1.103 -2.395", "H -2.280 -0.428 -3.544", "H -2.421 -2.534 -2.321", "H -0.339 -1.879 -3.419", "H 0.820 -1.101 2.616", "H -1.099 -1.090 1.568", "H -0.216 -0.363 3.477", "H 2.331 2.140 -1.025", "H 1.631 2.128 0.423", "H -1.442 -1.062 -0.268", "H -2.623 -1.118 1.158", "H 2.476 1.832 2.401", "H 1.094 1.137 2.259"], "intermediate 1": ["O -0.095 1.226 0.356", "Si 0.227 0.112 -0.845", "O 1.457 -0.859 0.293", "Si 1.143 -2.296 1.140", "O -3.409 0.974 -1.381", "O 3.759 0.184 0.379", "O -0.969 0.939 -2.015", "O -2.763 1.536 1.172", "H 0.442 1.154 1.161", "H 1.339 0.387 -1.763", "H -0.605 -1.101 -0.892", "H -0.132 -2.108 1.861", "H 2.281 -2.485 2.062", "H 1.040 -3.407 0.171", "H 2.415 -0.459 0.343", "H -3.829 0.105 -1.483", "H -3.334 1.130 -0.400", "H 4.110 0.238 1.284", "H 4.417 -0.328 -0.119", "H -0.739 1.821 -2.356", "H -1.991 0.940 -1.788", "H -2.960 0.860 1.838", "H -1.803 1.438 0.983"], "saddle 2": ["O 0.032 1.020 0.475", "Si 0.029 -0.037 -0.820", "O 1.439 -1.170 0.190", "Si 1.173 -2.623 0.998", "O -3.392 1.303 -0.819", "O 3.865 -0.372 -0.162", "O -1.209 0.848 -1.745", "O -2.411 1.843 1.527", "H 0.654 0.810 1.188", "H 1.088 0.115 -1.828", "H -0.806 -1.243 -0.697", "H -0.008 -2.432 1.865", "H 2.387 -2.916 1.790", "H 0.917 -3.700 0.015", "H 2.399 -0.854 0.053", "H -3.943 0.502 -0.796", "H -3.158 1.536 0.141", "H 4.032 0.486 0.262", "H 4.052 -0.225 -1.104", "H -0.921 1.642 -2.225", "H -2.325 1.050 -1.313", "H -2.405 2.786 1.753", "H -1.489 1.631 1.250"], "the products' complex": ["O 1.374 0.243 1.731", "Si -0.035 -0.407 2.326", "O -1.051 1.322 -0.877", "Si -0.641 2.930 -0.705", "O 2.421 -0.557 -0.698", "O 0.246 -0.650 -1.976", "O -1.179 -2.446 -0.685", "O -1.224 -0.443 1.179", "H 1.470 1.209 1.703", "H -0.536 0.444 3.421", "H 0.312 -1.782 2.728", "H -1.838 3.734 -0.363", "H -0.090 3.350 -2.011", "H 0.376 3.078 0.367", "H -0.283 -1.412 -1.579", "H 2.133 -0.317 0.216", "H 2.867 -1.415 -0.618", "H 1.168 -0.646 -1.484", "H -0.236 0.185 -1.662", "H -0.730 -3.272 -0.439", "H -2.027 -2.715 -1.074", "H -1.255 -1.220 0.565", "H -1.241 0.787 -0.064"]}, "run_times": ["search by a learned potential (OrbMol-v2) plus a model of solvation, 2 runs (13 to 23 atoms): 310 to 1,446 s each on 16 vCPUs (AMD EPYC).", "convergence of saddles, with the descents to their ends, by B3LYP-D4 in C-PCM water, in PySCF, 5 runs (23 atoms): 509 to 1,162 s each on 8 vCPUs (AMD EPYC, Intel Xeon).", "relaxation of the lowest candidates by B3LYP-D4 in C-PCM water, in PySCF, 4 runs (23 atoms): 54 to 308 s each on 8 vCPUs (AMD EPYC).", "vibrations by B3LYP-D4 in C-PCM water, in PySCF, 5 runs (23 atoms): 461 to 701 s each on 16 vCPUs (AMD EPYC, Intel Xeon).", "def2-TZVPD single points in PySCF, in four functionals in SMD water, and in ωB97M-V also in C-PCM and a vacuum, 14 runs (3 to 23 atoms): 18 to 561 s each on 4 vCPUs (AMD EPYC, Intel Xeon).", "search by a learned potential (OrbMol-v2) plus a model of solvation, 4 runs (3 to 10 atoms): 10 to 256 s each on 4 vCPUs (AMD EPYC).", "relaxation of the lowest candidates by B3LYP-D4 in C-PCM water, in PySCF, 5 runs (3 to 13 atoms): 17 to 348 s each on 4 vCPUs (AMD EPYC).", "vibrations by B3LYP-D4 in C-PCM water, in PySCF, 5 runs (3 to 13 atoms): 7 to 149 s each on 4 vCPUs (AMD EPYC, Intel Xeon)."]}